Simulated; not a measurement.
{"material": "amorphous SiO₂/largely crystalline HfO₂ with an oxide layer of 50% Dy and 50% Sn", "family": "dipole layers between amorphous silica and largely crystalline hafnia", "design": {"dopant": "Sn", "codopant": "Dy", "share": 50}, "added_cations_1e14_per_cm2": {"Dy": 3.63, "Sn": 3.63}, "method": "Learned potentials made this structure. NEP89 quenched the two films, and PET-MAD relaxed them, and then, with every mass set to 25 u, melted the middle of the stack at 5000 K, held it at 3200 K for 4.5 ps, cooled it to 1400 K in 9 ps and then to 100 K, and relaxed it. r²SCAN in our DFT code at 500 eV (PAW, Γ point, dipole correction) then relaxed it for up to 12 steps, towards 0.12 eV/Å. Atoms tagged 0 stayed where the potentials put them, and those tagged 2 moved as one body. The undoped stacks' and crystalline oxides' values were calculated beforehand in our DFT code, with the same PAW files. A threshold shift is the vacuum step of a blank, which is the same stack with a layer of HfO₂, less this stack's. The learned potential is poor for open 4f shells, so it melted Y in place of Dy, and only the DFT relaxation tells the two apart. There Dy is trivalent, with its 4f electrons held in the core, so their levels are left out of the gap.", "check_against_measurements": "This method missed its check: for six elements, differences between mean shifts were 0.32 V off, where 0.25 was allowed and predicting no change gives 0.44. That supports a large change's direction, and not its size. The other quantities are unchecked. Measured with Dy alone, in other stacks: about −0.25 V from a 1 nm cap, of which an unknown share reached the interface (Van Elshocht et al., Journal of Vacuum Science and Technology B 27, 209, 2009). No measured shift was compared for Sn.", "limits": "There is no silicon channel, gate metal or fixed charge, and the layer was put at the interface by hand. The potentials have no explicit long-range electrostatics. PET-MAD's energies favour large dipoles more than r²SCAN's do, so it probably exaggerates differences between layers. The slab's free faces can set its gap. The melt's height is fixed by an assumed volume for each oxide, which the added thickness mostly repeats.", "note": "This is one small glass. Its step scatters from glass to glass by 0.6 to 1.2 V, depending on the layer, so only the mean of many is a prediction. A state's shares are as our DFT code divides it among the atoms, and another division would give other shares.", "caution": "Some of these results are doubtful; see the notes after them.", "zero_of_the_shifts": "The blank only adds HfO₂ to HfO₂, which should shift nothing, yet its vacuum step lies 0.26 ± 0.05 V from that of the stack with no layer, for an unknown cause. So the zero of these shifts is unsure by about that much, and those from the blank were mostly more negative than the measured ones. This layer's mean shift is negative from the blank and positive from the stack with no layer, so the calculation doesn't show which way it moves a threshold.", "threshold_shift_of_all_cells_V": {"mean": -0.231, "standard_error": 0.069, "cells": 121, "mean_from_the_stack_with_no_layer": 0.03}, "r2SCAN": {"vacuum_step_hafnia_less_silica_eV": -1.469, "slab_gap_eV": 2.586, "highest_filled_state_shares": {"O": 0.95, "Si": 0.05, "Hf": 0.0, "Dy": 0.0, "Sn": 0.0}, "lowest_empty_state_shares": {"O": 0.55, "Si": 0.04, "Hf": 0.1, "Dy": 0.01, "Sn": 0.31}, "threshold_shift_V": -0.154, "largest_force_left_eV_per_angstrom": 0.11, "dopants": {"Dy": {"effective_coordination_number": 5.11, "oxygen_bond_angstrom": 2.278, "share_of_its_oxygens_on_Si": 0.32, "share_of_its_oxygens_on_Hf": 0.64}, "Sn": {"effective_coordination_number": 4.85, "oxygen_bond_angstrom": 2.034, "share_of_its_oxygens_on_Si": 0.53, "share_of_its_oxygens_on_Hf": 0.47}}, "Si_O_Si_bridges": 39, "oxygens_on_one_Si": 18, "O_O_bonds": 0}, "structure_from_the_learned_potentials": {"cell_angstrom": [10.5, 10.5, 29.0], "elements": "O Si O Si O O O Si Si Si Si O O O O O O O Si O O O O O O O O Si Si O O O Si Si Si Si O O O O O Si O Si Si O O Si O O O Si Si Si O O Si O O O O O O O O O O Si Si O O Si O O O O Hf O Hf O Hf O O O O O O O Hf O O O O Hf O Hf Hf Hf Hf Hf O O O O O O O O Hf Hf O O O O O O O O Hf Hf O O Hf O Hf O O Hf O Hf O Hf O O Hf O Hf O Hf Hf O Hf O O Dy Sn Dy Sn O O O O Dy Dy O O O O O O O O Sn Sn O O", "tags": "1110001101110111100011001101110100101100111100011110000000010000010000011221121111111212211212212211222212111121112221121222222221121121221211221111111111111111111111", "positions_angstrom": [[8.023, 4.615, 12.077], [2.799, 5.78, 13.534], [6.321, 2.482, 9.597], [8.991, 2.382, 6.256], [5.299, 9.043, 7.155], [9.316, 6.219, 5.17], [6.706, 1.305, 17.296], [8.694, 0.595, 11.68], [4.609, 7.704, 7.738], [1.679, 4.309, 11.347], [5.232, 2.518, 10.79], [1.839, 0.162, 10.261], [9.418, 9.768, 7.518], [8.649, 1.939, 12.531], [6.971, 5.28, 9.389], [2.35, 5.733, 11.936], [4.278, 5.305, 9.391], [3.86, 3.095, 8.044], [1.38, 1.75, 6.615], [6.755, 5.609, 5.163], [2.268, 3.09, 12.204], [4.364, 7.96, 9.294], [10.026, 8.776, 5.169], [5.055, 3.831, 5.904], [6.677, 7.437, 13.788], [8.384, 0.94, 10.102], [8.08, 2.36, 7.61], [5.666, 5.389, 10.307], [9.318, 5.413, 11.568], [9.393, 6.863, 12.341], [10.437, 7.407, 7.368], [5.836, 1.821, 12.16], [5.292, 5.45, 5.836], [2.692, 6.386, 6.187], [2.802, 1.057, 9.326], [8.342, 5.941, 8.796], [4.364, 6.12, 13.222], [9.438, 5.655, 9.94], [0.071, 2.704, 6.528], [8.96, 0.892, 5.552], [1.992, 4.196, 9.745], [7.756, 1.851, 16.18], [0.135, 4.484, 11.786], [0.743, 9.607, 10.781], [9.948, 10.167, 6.019], [8.339, 5.241, 7.355], [8.464, 3.611, 5.337], [7.451, 1.556, 8.904], [10.143, 10.375, 11.677], [1.555, 8.592, 11.76], [5.338, 4.069, 11.271], [4.161, 2.634, 6.521], [5.199, 0.071, 7.67], [8.218, 5.172, 5.736], [0.951, 0.298, 6.017], [2.693, 2.35, 5.85], [10.4, 7.28, 5.737], [2.547, 5.174, 7.28], [3.906, 0.121, 8.648], [10.485, 8.733, 9.662], [8.208, 7.57, 8.637], [5.4, 6.366, 7.203], [3.919, 6.022, 5.153], [6.625, 0.3, 8.378], [1.715, 1.569, 8.178], [3.774, 1.933, 10.366], [4.995, 1.237, 6.544], [9.597, 8.398, 8.368], [3.162, 4.442, 8.608], [3.12, 7.67, 7.081], [1.366, 6.71, 5.335], [5.716, 6.152, 14.149], [2.942, 3.113, 19.215], [1.834, 9.692, 23.843], [1.835, 6.194, 23.847], [6.708, 8.127, 18.472], [4.381, 4.504, 19.65], [1.832, 2.691, 23.843], [7.202, 4.906, 17.388], [0.142, 6.238, 20.126], [3.81, 0.437, 16.272], [5.563, 6.222, 20.246], [2.356, 2.135, 16.19], [8.049, 8.971, 15.43], [5.533, 2.685, 20.173], [4.239, 4.444, 21.834], [9.863, 8.581, 17.803], [9.489, 4.45, 21.832], [2.985, 7.942, 23.419], [4.263, 0.777, 18.115], [5.44, 9.89, 20.174], [9.492, 7.942, 21.834], [4.4, 8.141, 17.541], [2.981, 0.942, 23.416], [6.76, 0.944, 22.03], [9.78, 9.598, 16.172], [0.399, 9.692, 22.314], [5.65, 6.194, 22.318], [4.796, 7.999, 19.565], [6.339, 8.102, 16.511], [9.486, 0.948, 21.831], [1.514, 4.444, 22.029], [9.525, 9.696, 23.782], [9.523, 2.696, 23.783], [5.323, 9.754, 15.611], [9.527, 6.194, 23.789], [8.204, 5.529, 18.976], [0.162, 9.583, 20.25], [1.598, 7.412, 19.275], [9.584, 4.272, 19.667], [6.764, 4.445, 22.028], [7.058, 1.754, 14.678], [8.331, 2.451, 19.409], [7.435, 6.466, 16.306], [4.235, 0.943, 21.833], [7.086, 6.193, 23.846], [4.276, 9.695, 23.791], [1.699, 6.999, 17.354], [6.57, 1.149, 19.257], [8.231, 0.944, 23.415], [5.355, 4.614, 17.945], [4.276, 6.191, 23.787], [8.235, 7.943, 23.418], [1.519, 7.943, 22.027], [2.982, 4.441, 23.417], [7.083, 2.696, 23.844], [6.766, 7.942, 22.029], [5.646, 2.695, 22.317], [7.085, 9.692, 23.844], [9.823, 0.889, 19.726], [1.544, 0.729, 13.788], [5.647, 9.692, 22.318], [4.962, 6.706, 15.548], [0.281, 2.666, 20.283], [0.396, 2.694, 22.314], [2.267, 7.178, 14.242], [8.233, 4.444, 23.417], [1.51, 0.943, 22.027], [3.092, 7.529, 16.175], [0.398, 6.195, 22.318], [2.872, 8.946, 19.595], [2.494, 2.416, 14.078], [4.241, 7.949, 21.836], [4.273, 2.693, 23.786], [3.872, 7.681, 11.281], [1.531, 2.774, 17.889], [3.085, 0.614, 19.873], [1.918, 9.293, 13.634], [2.45, 9.426, 15.748], [5.736, 6.682, 11.201], [8.063, 3.41, 16.432], [4.186, 1.453, 14.504], [5.664, 0.004, 13.573], [8.686, 8.101, 19.572], [10.398, 8.883, 14.315], [2.508, 4.518, 14.453], [3.137, 6.239, 19.554], [9.128, 0.947, 16.338], [7.765, 9.888, 12.476], [1.027, 0.934, 18.48], [8.11, 10.322, 19.508], [0.148, 4.118, 17.986], [7.184, 3.176, 13.154], [8.541, 8.227, 13.48], [3.899, 9.306, 12.931], [6.304, 4.645, 14.25]]}, "structure_after_r2SCAN": {"cell_angstrom": [10.5, 10.5, 29.0], "elements": "O Si O Si O O O Si Si Si Si O O O O O O O Si O O O O O O O O Si Si O O O Si Si Si Si O O O O O Si O Si Si O O Si O O O Si Si Si O O Si O O O O O O O O O O Si Si O O Si O O O O Hf O Hf O Hf O O O O O O O Hf O O O O Hf O Hf Hf Hf Hf Hf O O O O O O O O Hf Hf O O O O O O O O Hf Hf O O Hf O Hf O O Hf O Hf O Hf O O Hf O Hf O Hf Hf O Hf O O Dy Sn Dy Sn O O O O Dy Dy O O O O O O O O Sn Sn O O", "tags": "1110001101110111100011001101110100101100111100011110000000010000010000011221121111111212211212212211222212111121112221121222222221121121221211221111111111111111111111", "positions_angstrom": [[8.06, 4.613, 12.022], [2.892, 5.74, 13.504], [6.336, 2.492, 9.567], [8.991, 2.382, 6.256], [5.299, 9.043, 7.155], [9.316, 6.219, 5.17], [6.901, 1.262, 17.151], [8.762, 0.604, 11.63], [4.609, 7.704, 7.738], [1.707, 4.294, 11.337], [5.256, 2.526, 10.764], [1.868, 0.163, 10.252], [9.418, 9.768, 7.518], [8.74, 1.959, 12.462], [6.981, 5.263, 9.375], [2.416, 5.697, 11.914], [4.277, 5.309, 9.39], [3.86, 3.095, 8.044], [1.38, 1.75, 6.615], [6.755, 5.609, 5.163], [2.284, 3.062, 12.176], [4.376, 7.966, 9.289], [10.026, 8.776, 5.169], [5.055, 3.831, 5.904], [6.743, 7.459, 13.7], [8.423, 0.94, 10.06], [8.08, 2.36, 7.61], [5.679, 5.388, 10.288], [9.356, 5.414, 11.528], [9.423, 6.87, 12.279], [10.437, 7.407, 7.368], [5.904, 1.824, 12.106], [5.292, 5.45, 5.836], [2.692, 6.386, 6.187], [2.813, 1.068, 9.32], [8.342, 5.941, 8.796], [4.454, 6.068, 13.173], [9.468, 5.643, 9.901], [0.071, 2.704, 6.528], [8.96, 0.892, 5.552], [1.994, 4.184, 9.732], [7.922, 1.83, 16.033], [0.172, 4.502, 11.774], [0.781, 9.597, 10.751], [9.948, 10.167, 6.019], [8.339, 5.241, 7.355], [8.464, 3.611, 5.337], [7.462, 1.553, 8.891], [10.206, 10.385, 11.649], [1.596, 8.571, 11.71], [5.354, 4.073, 11.252], [4.161, 2.634, 6.521], [5.199, 0.071, 7.67], [8.218, 5.172, 5.736], [0.951, 0.298, 6.017], [2.693, 2.35, 5.85], [10.4, 7.28, 5.737], [2.547, 5.174, 7.28], [3.906, 0.121, 8.648], [10.498, 8.725, 9.651], [8.208, 7.57, 8.637], [5.4, 6.366, 7.203], [3.919, 6.022, 5.153], [6.625, 0.3, 8.378], [1.715, 1.569, 8.178], [3.796, 1.943, 10.353], [4.995, 1.237, 6.544], [9.597, 8.398, 8.368], [3.162, 4.442, 8.608], [3.12, 7.67, 7.081], [1.366, 6.71, 5.335], [5.819, 6.145, 14.075], [3.094, 3.061, 19.068], [1.976, 9.623, 23.664], [1.978, 6.126, 23.668], [6.832, 8.045, 18.33], [4.548, 4.454, 19.468], [1.975, 2.623, 23.664], [7.336, 4.891, 17.147], [0.27, 6.177, 19.963], [3.966, 0.419, 16.173], [5.715, 6.146, 20.072], [2.506, 2.09, 16.131], [8.185, 9.006, 15.316], [5.674, 2.638, 20.001], [4.382, 4.376, 21.654], [9.944, 8.598, 17.642], [9.631, 4.381, 21.653], [3.127, 7.874, 23.24], [4.501, 0.764, 18.0], [5.58, 9.826, 20.015], [9.635, 7.873, 21.655], [4.524, 8.195, 17.403], [3.124, 0.874, 23.237], [6.902, 0.876, 21.851], [9.961, 9.607, 16.026], [0.541, 9.624, 22.134], [5.792, 6.125, 22.139], [4.93, 7.939, 19.41], [6.472, 8.102, 16.374], [9.628, 0.88, 21.652], [1.656, 4.376, 21.85], [9.668, 9.628, 23.602], [9.666, 2.628, 23.604], [5.466, 9.759, 15.486], [9.669, 6.125, 23.61], [8.333, 5.454, 18.755], [0.3, 9.492, 20.068], [1.734, 7.409, 19.189], [9.689, 4.214, 19.491], [6.906, 4.377, 21.848], [7.153, 1.722, 14.573], [8.475, 2.382, 19.262], [7.592, 6.482, 16.114], [4.378, 0.875, 21.654], [7.229, 6.125, 23.667], [4.419, 9.626, 23.612], [1.797, 7.03, 17.265], [6.695, 1.082, 19.095], [8.373, 0.876, 23.236], [5.502, 4.571, 17.754], [4.419, 6.123, 23.608], [8.378, 7.874, 23.238], [1.661, 7.875, 21.848], [3.124, 4.373, 23.238], [7.225, 2.627, 23.665], [6.909, 7.874, 21.85], [5.788, 2.626, 22.138], [7.227, 9.624, 23.665], [9.95, 0.806, 19.549], [1.587, 0.701, 13.769], [5.789, 9.624, 22.139], [5.08, 6.698, 15.474], [0.432, 2.602, 20.085], [0.539, 2.626, 22.135], [2.383, 7.163, 14.169], [8.376, 4.376, 23.238], [1.653, 0.875, 21.848], [3.202, 7.518, 16.095], [0.541, 6.126, 22.138], [3.018, 8.937, 19.452], [2.572, 2.377, 14.038], [4.384, 7.881, 21.657], [4.415, 2.625, 23.606], [3.866, 7.619, 11.26], [1.635, 2.725, 17.807], [3.259, 0.582, 19.72], [2.006, 9.28, 13.561], [2.578, 9.421, 15.66], [5.772, 6.693, 11.159], [8.243, 3.394, 16.244], [4.274, 1.411, 14.383], [5.744, -0.04, 13.445], [8.819, 8.029, 19.409], [10.509, 8.821, 14.195], [2.61, 4.484, 14.43], [3.29, 6.225, 19.391], [9.309, 0.958, 16.174], [7.837, 9.891, 12.401], [1.175, 0.853, 18.318], [8.241, 10.249, 19.338], [0.273, 4.079, 17.818], [7.256, 3.155, 13.089], [8.609, 8.235, 13.413], [3.96, 9.285, 12.844], [6.415, 4.639, 14.21]]}, "notes_on_the_results": {"known_limit": "Where our DFT code holds a lanthanide's 4f shell in the core, it uses pslibrary's PAW files with an added f projector. That projector was set by agreement with VASP, so a repeat in VASP isn't wholly independent. "}, "run_times": ["melt and quench of 2 cells with the learned potential PET-MAD, 64 runs (166 atoms): 2,540 to 7,335 s each on 4 vCPUs (AMD EPYC, Intel Xeon).", "r²SCAN relaxation in our DFT code, 127 runs (166 atoms): 110 to 2,167 s each on 16 vCPUs (AMD EPYC, Intel Xeon).", "HSE06 single point in our DFT code, 3 runs (166 atoms): 571 to 743 s each on 16 vCPUs (AMD EPYC)."]}